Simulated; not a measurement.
{"series": "Loss of OH from Si(OH)ₙ(NMe2)₄₋ₙ as a radical, in the gas", "what_changes": "the number of OH ligands, n", "about": "These values are gathered from the members' own records, and the series may have further members that aren't given here. A pair of members is compared in the methods that have both. The methods disagree on it if two put it in opposite orders, each by more than any stated margin, and it's otherwise too close to tell if one is within that margin. Signs are counted likewise. A percentage is null where the mean size is within the margin. Agreement between methods doesn't show that they're right.", "quantities": [{"quantity": "the reaction's enthalpy at 298 K, in kJ/mol", "methods_and_checks": ["Single points, in Gaussian bases, on PBE0-D3(BJ) structures, with shared vibrational and spin–orbit terms. CCSD(T) is in a triple-zeta basis, with MP2's correction to quadruple zeta. A member may never have been made. The check that follows covers only the members that are marked as within it. On 36 measured main-group bond enthalpies (nearly all to H, halogens or alkyls, and none of them to Ga or In), ωB97M-V is off by a mean of 10 kJ/mol (3.1%), and passes the marks that were set beforehand."], "members": [{"member": "Si(NMe2)3(OH)", "ωB97M-V": 565.2, "PBE0-D3(BJ)": 533.9, "r²SCAN-D4": 531.1, "ωB97M(2)": 561.8, "CCSD(T)": 559.7}, {"member": "Si(NMe2)2(OH)2", "ωB97M-V": 568.0, "PBE0-D3(BJ)": 537.5, "r²SCAN-D4": 535.0, "ωB97M(2)": 564.5, "CCSD(T)": 563.1}, {"member": "Si(NMe2)(OH)3", "ωB97M-V": 567.8, "PBE0-D3(BJ)": 538.9, "r²SCAN-D4": 536.5, "ωB97M(2)": 565.7, "CCSD(T)": 565.9}, {"member": "Si(OH)4", "ωB97M-V": 577.0, "PBE0-D3(BJ)": 549.4, "r²SCAN-D4": 547.7, "ωB97M(2)": 575.4, "CCSD(T)": 576.9}], "agreement": {"margin": 4.0, "all methods": {"on_each_member's_sign": {"agree": 4, "disagree": 0}, "on_each_pair's_order": {"agree": 3, "disagree": 0, "too_close_to_tell": 3}}, "PBE0-D3(BJ) against ωB97M-V": {"on_each_member's_sign": {"agree": 4, "disagree": 0}, "on_each_pair's_order": {"agree": 3, "disagree": 0, "too_close_to_tell": 3}, "mean_difference": -29.6, "mean_absolute_difference_as_percent_of_the_mean_size": 5.2, "mean_absolute_difference_in_changes_between_members_as_percent_of_their_mean_size": 35.7}, "r²SCAN-D4 against ωB97M-V": {"on_each_member's_sign": {"agree": 4, "disagree": 0}, "on_each_pair's_order": {"agree": 3, "disagree": 0, "too_close_to_tell": 3}, "mean_difference": -31.9, "mean_absolute_difference_as_percent_of_the_mean_size": 5.6, "mean_absolute_difference_in_changes_between_members_as_percent_of_their_mean_size": 45.2}, "ωB97M(2) against ωB97M-V": {"on_each_member's_sign": {"agree": 4, "disagree": 0}, "on_each_pair's_order": {"agree": 3, "disagree": 0, "too_close_to_tell": 3}, "mean_difference": -2.65, "mean_absolute_difference_as_percent_of_the_mean_size": 0.5, "mean_absolute_difference_in_changes_between_members_as_percent_of_their_mean_size": 19.7}, "CCSD(T) against ωB97M-V": {"on_each_member's_sign": {"agree": 4, "disagree": 0}, "on_each_pair's_order": {"agree": 3, "disagree": 0, "too_close_to_tell": 3}, "mean_difference": -3.1, "mean_absolute_difference_as_percent_of_the_mean_size": 0.5, "mean_absolute_difference_in_changes_between_members_as_percent_of_their_mean_size": 53.9}}}, {"quantity": "the length of the bond that breaks, in Å", "methods_and_checks": ["Relaxed in PBE0-D3(BJ), in the DFT code. On 33 measured gas-phase bond lengths, PBE0-D3(BJ) is off by a mean of 0.009 Å (0.5%), and passes the marks that were set beforehand."], "members": [{"member": "Si(NMe2)3(OH)", "PBE0-D3(BJ)": 1.655}, {"member": "Si(NMe2)2(OH)2", "PBE0-D3(BJ)": 1.651}, {"member": "Si(NMe2)(OH)3", "PBE0-D3(BJ)": 1.644}, {"member": "Si(OH)4", "PBE0-D3(BJ)": 1.631}]}]}